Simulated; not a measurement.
{"material": "amorphous Si₅₀N₃₉H₁₁ at 2.552 g/cm³", "family": "covalent amorphous films", "design": {"base": "Si", "second": "N", "second_percent": 39, "third": "H", "third_percent": 11, "fourth": null, "fourth_percent": 0, "packing": 94}, "nominal_atomic_percent": {"H": 11.0, "N": 39.0, "Si": 50.0}, "method": "Learned potentials (NEPs) cooled 6 melts of about 108 atoms (starting temperature 3600 to 4000 K) at 7.9 to 35 K/ps, at the design's density. Of several coolings of each, the amorphous one of lowest energy was annealed by the learned potential PET-MAD. The amorphous ones were 5 from NEP89 and 1 from the NEP fitted to PBEsol. r²SCAN+rVV10 then relaxed each glass's atoms at 0 K. Springs hindered gas molecules from forming while it was hot, and where there is Si they also hinder any O from bonding to C or H. The density is an input. So fast a quench leaves far more dangling bonds than a real film has, and the composition may really crystallise or unmix. VASP then calculated the cells in r²SCAN+rVV10 at one k-point, without spin. A cell counts as relaxed if no force is over 0.15 eV/Å. A learned potential proposes how the ions follow a strain or a field, and directions in which it slides are pinned. That can leave one cell's modulus a fifth too high. The moduli are Voigt's averages, an upper bound. Neighbours are counted within 0.4 Å of the sum of their covalent radii but not across four-membered rings, and their means are over the atoms other than hydrogen. The mean bond length averages each kind of bond's median, and leaves out bonds to hydrogen. The formation energy is from the elements' crystals and molecules, whose runs had their own cutoff and k-meshes, with no correction. The electrons' responses are plain r²SCAN's. ε∞ and the Born charges are from our DFT code, by perturbation theory on a 6×6×6 mesh, and the ions' part of κ from its r²SCAN+rVV10 forces at one k-point, all with the cells as VASP had relaxed them. VASP's spectrum, of independent electrons on a 2×2×2 mesh, serves only to test each cell's gap and ε∞. No index is given.", "check_against_measurements": {"summary": "Against measurements on deposited films, at their measured densities, this method's mean error, and its root-mean-square error in a change, were: Young's modulus 15% high and 31% (9 cases, and 4 with no value); index 31% high and 76% (10 cases, and 7 with no value); dielectric constant κ 4% low and 23% (13 cases, and 1 with no value). Over amorphous materials of all sorts, they were 1% high and 2% for 50 bond lengths, and 1% high and 13% for 53 coordination numbers. The index did no better than predicting no change. No formation energy or thermal conductivity was compared. Those cases had ε∞, the Born charges and the forces from VASP, so κ with our DFT code's hasn't been compared with measurements.", "properties": {"Young's modulus": {"bar": "missed, with an error in a change of 31%, against a bar of 22% and 143% for predicting no change", "least_change_taken_as_resolved": "37%"}, "dielectric constant κ": {"bar": "missed, with an error in a change of 23%, against a bar of 15% and 40% for predicting no change", "least_change_taken_as_resolved": "27%"}, "mean bond length": {"bar": "missed, with an error in a change of 2.7% among films, against a bar of 2% and 22% for predicting no change", "least_change_taken_as_resolved": "4%"}, "mean coordination number": {"bar": "missed, with an error in a change of 13% (15% among films), against a bar of 10% and 69% for predicting no change", "least_change_taken_as_resolved": "17%"}}, "failed": {"refractive index": "an error in a change of 76%, against a bar of 3.5% and 18% for predicting no change"}}, "density_g_per_cm3": {"mean": 2.552, "standard_error": 0.0, "cells": 6}, "youngs_modulus_gpa": {"mean": 164.405, "standard_error": 6.015, "cells": 6}, "static_dielectric_constant": {"mean": 12.125, "standard_error": 0.999, "cells": 2}, "mean_coordination": {"mean": 3.542, "standard_error": 0.014, "cells": 6}, "mean_bond_length_angstrom": {"mean": 1.894, "standard_error": 0.006, "cells": 6}, "formation_energy_ev_per_atom": {"mean": -0.642, "standard_error": 0.009, "cells": 6}, "pressure_gpa": {"mean": -1.521, "standard_error": 0.684, "cells": 6}, "reuss_lower_bound_on_youngs_modulus_gpa": 160.077, "neighbours": null, "notes_on_the_results": {"why_null": "Values of neighbours that aren't known to be sound are left out.", "remarks": ["Cell 2 gave no response to a field. Its gap in r²SCAN is under 0.25 eV on the spectrum's mesh. Defect levels often inflate such a cell's ε∞, so it has no ε∞ or κ.", "Cell 3 gave no response to a field. Its gap in r²SCAN is under 0.25 eV on the spectrum's mesh. Defect levels often inflate such a cell's ε∞, so it has no ε∞ or κ.", "HSE06's highest filled and lowest empty levels at Γ, which may be a defect's, lie 0.87, 0.37, 0.69, 1.10 eV apart in the cells. It puts the six levels on each side of the gap 0.49 eV further apart, on average, than r²SCAN does."]}, "run_times": ["melt and quenches on learned NEPs in LAMMPS, and an anneal on PET-MAD-S 1.6, 6 runs (108 atoms): 4,968 to 5,400 s each on 4 vCPUs (AMD EPYC).", "r²SCAN response to a field in our DFT code, 2 runs (108 atoms): 103 to 113 s each on one H100.", "r²SCAN+rVV10 force constants in our DFT code, along moves proposed by the learned potential PET-MAD-S 1.6, 2 runs (108 atoms): 285 to 319 s each on 8 vCPUs (AMD EPYC)."]}